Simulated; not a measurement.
{"formula": "BaCaMgAsP", "space_group": "Cmc2_1", "property": "point defect", "of": {"defect": "K on Ba's site"}, "method": {"name": "r²SCAN+rVV10 supercell at one k-point, searched from several starting structures in PBEsol, corrected for its size, and set against HSE06's band edges", "program": "VASP 6.6.1, with our DFT code for the band edges and the permittivity, and pydefect 0.10.1 for the correction", "known_error": "Twenty-four acceptors' levels were 0.26 eV from measured ones on average, and mostly too deep; formation energies were 0.5 eV off for Schottky and Frenkel pairs, nearly all in halides, and a like calculation of neutral oxygen vacancies was 0.8 eV off."}, "notes": ["Charges from +1 to −1 were calculated, in a supercell of 50 atoms whose images lie 11.3 Å apart. There, at one mean-value k-point, away from Γ, VASP relaxed ten defect structures with PBEsol, and then, with r²SCAN+rVV10, the best at each charge that the defect held. A relaxation stops, often at its first step in the second functional, once it is predicted to gain under 4 meV more in the first or 8 meV in the second, and that gain is counted. One that runs out of steps may have up to 50 meV left. The size correction (after Kumagai and Oba) uses a static permittivity of 14.7 to 17.4 by axis.", "Only the nearest neighbours are listed, so longer bonds may be left out."], "caution": "Some of these results are doubtful; see the notes after them.", "values": {"host_band_gap_eV": 1.31, "stable_charges": [0, -1], "transition_levels": [{"charges": "0/-1", "above_valence_band_eV": 0.02, "below_conduction_band_eV": 1.29, "kind": "shallow acceptor"}], "formation_energy_with_fermi_level_at_valence_band_top_eV": {"0": 0.86, "-1": 0.89}, "formation_energy_with_fermi_level_in_mid_gap_eV": 0.23, "growth_for_these_energies": {"favours_the_defect": "most", "chemical_potentials_from_elements_at_0_K_eV": {"K": -0.43, "Ba": -1.78}, "in_equilibrium_with": ["solid BaCaMgAs₂ from OQMD", "solid BaCaMgP₂ from OQMD", "solid CaP from the Materials Project", "solid KMgAs from the Materials Project"]}}, "structure": {"cell": {"a": 4.394, "b": 17.381, "c": 7.118}, "sites": [["Ba", "4a", 0, 0.2018, 0], ["Ca", "4a", 0, 0.0287, 0.309], ["Mg", "4a", 0, 0.4066, 0.1412], ["As", "4a", 0, 0.4443, 0.5171], ["P", "4a", 0, 0.1613, 0.5511]], "relaxed_in": "r²SCAN+rVV10", "starting_structure": "a calculated one from the Open Quantum Materials Database"}, "ground_state": {"method": "r²SCAN+rVV10", "program": "our DFT code", "energy_above_hull_meV_per_atom": 4, "magnetic_order": "none"}, "notes_on_the_results": {"notes": ["Aligned by the mean electrostatic potential, HSE06's valence-band top lies 0.21 eV below r²SCAN+rVV10's, and its conduction-band bottom 0.11 eV above r²SCAN+rVV10's, whose gap is 1.00 eV with the supercell's settings. Unless it is said below, a deep level stays put while those edges move, so its depth changes by that edge's shift.", "The level (0/−1) is shallow: no deeper state of its hole was found by a search that began in PBEsol, and a hydrogen-like model with a calculated band mass of 0.44 free-electron masses binds it by roughly 0.023 eV.", "At a charge of −1, it has 3 P at 3.31 to 3.38 Å, 2 As at 3.41 Å, 3 Mg at 3.64 to 3.84 Å and 1 Ca at 3.67 Å, where Ba had 3 P at 3.26 Å, 2 As at 3.36 Å, 3 Mg at 3.70 to 3.86 Å and 1 Ca at 3.73 Å.", "These energies put the crystal 4 meV per atom above its competing phases of other formulas, which is within the functional's error, so it is taken as level with them, which narrows the chemical potentials' range or fixes them.", "With the Fermi level at the valence-band top, the formation energy is 3.29 eV at a charge of +1. By these runs that charge is never stable, and in a larger cell the defect may not keep it.", "With the Fermi level less than 0.42 eV below the conduction-band bottom its energy is below zero, so it would form until it had pushed the Fermi level back.", "The remaining notes are on the crystal's structure and ground state.", "At its size, the gap in r²SCAN+rVV10 is typically 20 to 40% too narrow, by our tests, and can be under half the real one."]}, "run_times": {"this_property": ["Our DFT code, r²SCAN single point, 2 runs (10 atoms): 15 s (40 k-points) and 27 s (162 k-points) on 4 vCPUs (AMD EPYC).", "Our DFT code, r²SCAN single point with band energies, 2 runs (10 atoms, 40 k-points): 12 s (bands at 8 k-points) and 29 s (bands at 63 k-points) on 4 vCPUs (AMD EPYC).", "Our DFT code, HSE06 single point with band energies (10 atoms, 48 k-points, bands at 2 k-points): 2.2 min on 16 vCPUs (Intel Xeon).", "Our DFT code, r²SCAN single point with band energies (10 atoms, 80 k-points, bands at 4 k-points): 15 s on 4 vCPUs (Intel Xeon).", "Our DFT code, r²SCAN DFPT Γ-point phonons, permittivity and Born charges with their ground state (10 atoms, 120 k-points, further k-points of its own for the field's response): 2.9 min on 16 vCPUs (Intel Xeon).", "pydefect, finite-size charge corrections, 9 runs: 2 to 3 s each on 4 vCPUs, summing to 23 s.", "Its runs, timed or not, include those on the perfect crystal, and any on an element, but not those behind its hull of competing phases."]}}